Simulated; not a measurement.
{"formula": "Mg4SnS6", "space_group": "Cc", "property": "Bader charges", "method": {"name": "r²SCAN, with Bader's analysis of the density", "program": "our DFT code", "known_error": "In our tests on over 100 crystals, our DFT code's and VASP's mean charges of an element differed by 0.01 e in the median, and by about 0.3 e at most, in perchlorates, where our DFT code's match a calculation with all the electrons."}, "notes": ["Sites are numbered by element in the order of the structure's list, and are given only where an element's atoms differ by 0.05 e or more.", "A Bader charge is not an oxidation state: in a salt it's usually smaller, and in an alloy it also counts how the atoms share the space.", "Our own script averages the atoms' charges, and gives any maximum of the density on a bond between two like atoms of a non-metal or metalloid to those atoms.", "The values leave out spin–orbit coupling.", "The remaining notes are on the crystal's structure and ground state.", "The gap in r²SCAN is typically 20 to 30% too narrow, by our tests."], "structure": {"cell": {"a": 11.871, "b": 7.165, "c": 12.551, "beta": 107.29}, "sites": [["Mg", "4a", 0, 0.0427, 0], ["Mg", "4a", 0.1518, 0.3853, 0.5373], ["Mg", "4a", 0.1878, 0.1742, 0.8363], ["Mg", "4a", 0.3432, 0.2374, 0.1817], ["Sn", "4a", 0.4273, 0.2707, 0.7585], ["S", "4a", 0.0393, 0.2149, 0.6472], ["S", "4a", 0.115, 0.1542, 0.3804], ["S", "4a", 0.1665, 0.2759, 0.0194], ["S", "4a", 0.3131, 0.4936, 0.3158], ["S", "4a", 0.3603, 0.2561, 0.5637], ["S", "4a", 0.3671, 0.0046, 0.3311]], "relaxed_in": "r²SCAN", "starting_structure": "a calculated one from the Alexandria database"}, "values": {"mean_charges_e": {"Mg": 1.69, "Sn": 1.58, "S": -1.39}, "charges_of_unlike_sites_e": {"S1": -1.67, "S2": -1.26, "S3": -1.66, "S4": -1.32, "S5": -1.17, "S6": -1.26}, "mean_basin_volumes_Å3": {"Mg": 6.5, "Sn": 17.6, "S": 35.2}}, "ground_state": {"method": "r²SCAN", "program": "our DFT code", "energy_above_hull_meV_per_atom": 109, "magnetic_order": "none"}, "run_times": {"this_property": ["Our DFT code, r²SCAN single point with Bader charges (22 atoms, 72 k-points): 18 s on 16 vCPUs (AMD EPYC)."]}}